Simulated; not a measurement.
{"formula": "BaIr2B2", "space_group": "I4/mmm", "property": "Seebeck coefficient against doping and temperature", "of": {"carriers": "holes"}, "method": {"name": "Boltzmann equation at a constant relaxation time, on HSE06's bands with spin–orbit coupling, as our own script fitted them to its levels and r²SCAN's", "program": "The DFT code and BoltzTraP2 26.3.1", "known_error": "In our tests on five undoped semimetals at 300 K, it had the wrong sign in two, and missed the measured coefficients by 8 to 79 μV/K, while it gave another, Fe₂VAl, a false gap of about 1 eV. In later tests with the DFT code on ScAs and WSi₂, whose bands overlap by over 1 eV, it had the right signs, and missed their small coefficients by up to 7 μV/K. Our only test on a doped crystal whose bands overlap by over 0.1 eV in r²SCAN was Cu₃SbSe₄, which is really a semiconductor, and there it missed measured coefficients by up to 370 μV/K."}, "notes": ["Each mass is that of one parabolic band with as many holes and the same conductivity or Seebeck coefficient. Those are of the holes alone, and count the undoped crystal's own among them.", "The values without an axis are for grains of all orientations side by side.", "While one sign of carrier conducts, the coefficient depends on how the relaxation time changes with energy, and not on its length. The second set of values has scattering in proportion to the density of states, which in doped crystals missed measurements by more, nearly always falling short, and sometimes had the wrong sign. Among undoped semimetals it had the measured sign in CoSi, NbP, NbAs, TaAs and ScAs, but on r²SCAN's bands not in Fe₂VAl.", "Doping only moves the Fermi level in the static crystal's bands, which is crude at 10²¹ per cm³. Phonon drag and polarons are left out, and whether the crystal can be so doped or so heated isn't calculated."], "caution": "Some of these results are doubtful; see the notes after them.", "values": {"net_doping_per_cm3": [1e+18, 1e+19, 1e+20, 1e+21], "seebeck_coefficient_microvolt_per_K": {"300 K": [3, 3, 3, 1], "600 K": [7, 7, 7, 5], "900 K": [8, 8, 8, 8]}, "seebeck_coefficient_with_scattering_by_density_of_states_microvolt_per_K": {"300 K": [3, 3, 3, -1], "600 K": [5, 5, 5, 0], "900 K": [7, 7, 7, 1]}, "seebeck_coefficient_by_axis_microvolt_per_K": {"a": {"300 K": [7, 7, 6, 5], "600 K": [15, 15, 14, 11], "900 K": [19, 19, 19, 18]}, "c": {"300 K": [-12, -12, -12, -15], "600 K": [-23, -23, -23, -27], "900 K": [-33, -33, -34, -39]}}, "conductivity_over_relaxation_time_1e18_per_ohm_m_s": {"300 K": [210, 210, 210, 220], "600 K": [210, 210, 210, 220], "900 K": [210, 210, 210, 220]}, "conductivity_over_relaxation_time_by_axis_1e18_per_ohm_m_s": {"a": {"300 K": [250, 250, 250, 270], "600 K": [250, 250, 250, 270], "900 K": [250, 250, 250, 270]}, "c": {"300 K": [130, 130, 130, 110], "600 K": [130, 130, 130, 110], "900 K": [130, 130, 130, 110]}}, "undoped_seebeck_coefficient_microvolt_per_K": {"300 K": 3, "600 K": 7, "900 K": 8}, "undoped_seebeck_coefficient_with_scattering_by_density_of_states_microvolt_per_K": {"300 K": 3, "600 K": 5, "900 K": 7}, "undoped_seebeck_coefficient_by_axis_microvolt_per_K": {"a": {"300 K": 7, "600 K": 15, "900 K": 19}, "c": {"300 K": -12, "600 K": -23, "900 K": -33}}, "undoped_conductivity_over_relaxation_time_1e18_per_ohm_m_s": {"300 K": 210, "600 K": 210, "900 K": 210}, "undoped_conductivity_over_relaxation_time_by_axis_1e18_per_ohm_m_s": {"a": {"300 K": 250, "600 K": 250, "900 K": 250}, "c": {"300 K": 130, "600 K": 130, "900 K": 130}}, "undoped_carriers_of_each_sign_per_cm3": {"300 K": 1e+21, "600 K": 1.1e+21, "900 K": 1.1e+21}, "fermi_level_below_the_valence_band_top_eV": {"300 K": [0.32, 0.32, 0.33, 0.43], "600 K": [0.32, 0.32, 0.33, 0.42], "900 K": [0.32, 0.32, 0.33, 0.42]}, "conductivity_mass_in_electron_masses": {"300 K": [0.24, 0.24, 0.24, 0.31], "600 K": [0.25, 0.25, 0.26, 0.32], "900 K": [0.27, 0.27, 0.28, 0.33]}, "seebeck_mass_in_electron_masses": {"300 K": [0.6, 0.6, 0.59, 0.55], "600 K": [0.69, 0.69, 0.68, 0.62], "900 K": [0.74, 0.74, 0.73, 0.69]}, "highest_power_factor_over_relaxation_time_1e10_W_per_m_K2_s": {"300 K": 0.18, "600 K": 1.0, "900 K": 1.5}, "doping_at_that_power_factor_per_cm3": {"300 K": 1e+17, "600 K": 1e+17, "900 K": 1e+21}, "seebeck_coefficient_at_that_power_factor_microvolt_per_K": {"300 K": 3, "600 K": 7, "900 K": 8}, "overlap_of_these_bands_eV": 0.92}, "structure": {"cell": {"a": 3.936, "c": 11.466}, "sites": [["Ba", "2a", 0, 0, 0], ["Ir", "4d", 0, 0.5, 0.25], ["B", "4e", 0, 0, 0.3174]], "relaxed_in": "r²SCAN", "starting_structure": "a calculated one from the Materials Project"}, "ground_state": {"method": "r²SCAN", "program": "dft", "energy_above_hull_meV_per_atom": 0, "magnetic_order": "none"}, "notes_on_the_results": {"notes": ["The bands are r²SCAN's, corrected by a fit to HSE06's own levels at 62 k-points. Near the edges the fit misses a point that is left out of it by about 5 meV, on average.", "The bands have an overlap of 0.92 eV, against an overlap of 0.99 eV in r²SCAN with spin–orbit coupling. A narrow gap or an overlap can change much with the method, and these results with it.", "Within 0.3 eV of their top, the valence bands have maxima at a point near k = (0.46, 0, 0) (4 valleys) and at the zone-boundary point k = (0, 0, 1) (one valley, 0.08 eV lower). Here k is in the reciprocal axes of the conventional cell. Valleys with a barrier of under 15 meV between them count as one.", "BoltzTraP2 interpolated the bands from 793 k-points that symmetry leaves distinct, and misses further points in and around the overlap by about 3 meV.", "If the real crystal has a gap, even HSE06 may leave it too narrow or closed, since the structure was relaxed without one, which can move the bonds that set it.", "The undoped crystal's own electrons and holes change the coefficient by 10 μV/K or more up to 10²¹ per cm³ at 300 K, up to 10²¹ at 600 K and up to 10²¹ at 900 K, and the second set's often at heavier doping and lower temperature too. Those values hang on the overlap, and on giving electrons and holes the same relaxation time.", "The undoped values hang on the overlap, and the coefficient above all on the assumption that electrons and holes have the same relaxation time.", "The highest power factor is sought among the dopings of 10¹⁷ to 10²¹ per cm³ that give the coefficient the carriers' own sign, and leave the Fermi level within 0.5 eV of the overlap. At 300, 600 and 900 K it is still rising at one of those limits. At 300, 600 and 900 K its coefficient is under 100 μV/K in size, so the carriers' own conduction of heat would leave a poor thermoelectric."]}, "run_times": {"this_property": ["r²SCAN+SOC single point with band energies, 11 runs (5 atoms, 576 k-points): from 9 s (bands at 48 k-points) to 21 s (bands at 127 k-points) on 16 vCPUs (AMD EPYC), summing to 2.6 min.", "Gaussian-process model of a hybrid's correction to the bands, 3 runs: 1 to 2 s each on 4 vCPUs (AMD EPYC), summing to 5 s.", "HSE06+SOC single point with band energies, 2 runs (5 atoms, 72 k-points, light settings): 3.8 min (bands at 20 k-points) and 5.0 min (bands at 28 k-points) on 16 vCPUs (AMD EPYC).", "BoltzTraP2, band interpolation and Boltzmann transport (5 atoms, 6 bands, 793 irreducible k-points): 28 s on 4 vCPUs (AMD EPYC).", "BoltzTraP2, band interpolation and search for valleys (5 atoms, 6 bands, 793 irreducible k-points): 23 s on 4 vCPUs (AMD EPYC).", "Together these used 3.1 vCPU-hours."]}}